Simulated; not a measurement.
{"formula": "Sn2(OH)2Cl6·5H2O", "space_group": "C2/c", "property": "electric field gradients and quadrupole couplings", "method": {"name": "r²SCAN+rVV10", "program": "dft", "known_error": "In our tests on 74 crystals, 83 quadrupole couplings of various elements lay typically 10% from the measured ones, and within 25% four times in five, though small ones can be far off."}, "notes": ["The gradients are for atoms at rest. Vzz is the tensor's principal value of largest size. A coupling is the size of eQVzz/h, for the isotope's tabulated quadrupole moment Q (Stone, IAEA, INDC(NDS)-0833, 2021). A site's number counts its element's sites in the structure's order.", "Spin–orbit coupling is left out, which can move the gradients at and beside Sn. In our tests it moved some heavy elements' by next to nothing, and Bi's in Bi₂Se₃ by over half.", "Our tests had no ²H. Where water or a CH₃, NH₃ or NH₄ group turns, a measured coupling is an average, and can be far smaller.", "The remaining notes are on the crystal's structure and ground state.", "In a crystal of molecules, the gap in r²SCAN+rVV10 was typically 35 to 45% narrower than by G₀W₀ in our tests."], "caution": "Some of these results are doubtful; see the notes after them.", "values": {"sites": {"Sn": {"Vzz_1e21_V_per_m2": 6.62, "asymmetry": 0.26}, "O1": {"Vzz_1e21_V_per_m2": -13.9, "asymmetry": 0.85, "isotope": "17O", "quadrupole_coupling_size_MHz": 8.58, "highest_NQR_line_MHz": 2.32}, "O2": {"Vzz_1e21_V_per_m2": -15.1, "asymmetry": 0.51, "isotope": "17O", "quadrupole_coupling_size_MHz": 9.35, "highest_NQR_line_MHz": 2.68}, "O3": {"Vzz_1e21_V_per_m2": -12.4, "asymmetry": 0.86, "isotope": "17O", "quadrupole_coupling_size_MHz": 7.68, "highest_NQR_line_MHz": 2.08}, "O4": {"Vzz_1e21_V_per_m2": -10.6, "asymmetry": 0.53, "isotope": "17O", "quadrupole_coupling_size_MHz": 6.56, "highest_NQR_line_MHz": 1.88}, "H1": {"Vzz_1e21_V_per_m2": 2.44, "asymmetry": 0.21, "isotope": "2H", "quadrupole_coupling_size_MHz": 0.168, "highest_NQR_line_MHz": 0.135}, "H2": {"Vzz_1e21_V_per_m2": 3.85, "asymmetry": 0.13, "isotope": "2H", "quadrupole_coupling_size_MHz": 0.266, "highest_NQR_line_MHz": 0.208}, "H3": {"Vzz_1e21_V_per_m2": 4.03, "asymmetry": 0.1, "isotope": "2H", "quadrupole_coupling_size_MHz": 0.279, "highest_NQR_line_MHz": 0.216}, "H4": {"Vzz_1e21_V_per_m2": 3.05, "asymmetry": 0.12, "isotope": "2H", "quadrupole_coupling_size_MHz": 0.211, "highest_NQR_line_MHz": 0.165}, "H5": {"Vzz_1e21_V_per_m2": 4.05, "asymmetry": 0.09, "isotope": "2H", "quadrupole_coupling_size_MHz": 0.28, "highest_NQR_line_MHz": 0.216}, "H6": {"Vzz_1e21_V_per_m2": 2.94, "asymmetry": 0.1, "isotope": "2H", "quadrupole_coupling_size_MHz": 0.203, "highest_NQR_line_MHz": 0.157}, "Cl1": {"Vzz_1e21_V_per_m2": 16.1, "asymmetry": 0.15, "Vzz_axis": "towards a neighbouring Sn", "isotope": "35Cl", "quadrupole_coupling_size_MHz": 31.8, "highest_NQR_line_MHz": 16.0}, "Cl2": {"Vzz_1e21_V_per_m2": 18.3, "asymmetry": 0.1, "Vzz_axis": "towards a neighbouring Sn", "isotope": "35Cl", "quadrupole_coupling_size_MHz": 36.1, "highest_NQR_line_MHz": 18.1}, "Cl3": {"Vzz_1e21_V_per_m2": 20.1, "asymmetry": 0.07, "Vzz_axis": "towards a neighbouring Sn", "isotope": "35Cl", "quadrupole_coupling_size_MHz": 39.7, "highest_NQR_line_MHz": 19.8}}}, "structure": {"cell": {"a": 12.204, "b": 7.137, "c": 16.81, "beta": 94.28}, "sites": [["Sn", "8f", 0.218, 0.1419, 0.0827], ["O", "4e", 0, 0.912, 0.25], ["O", "8f", 0.0533, 0.1895, 0.0347], ["O", "8f", 0.1008, 0.1044, 0.3742], ["O", "8f", 0.2469, 0.0958, 0.9637], ["H", "8f", 0.0098, 0.1691, 0.4309], ["H", "8f", 0.0377, 0.2862, 0.9947], ["H", "8f", 0.0504, 0.1697, 0.7245], ["H", "8f", 0.0679, 0.0361, 0.3271], ["H", "8f", 0.138, 0.2117, 0.3534], ["H", "8f", 0.1951, 0.016, 0.9303], ["Cl", "8f", 0.0905, 0.4285, 0.8799], ["Cl", "8f", 0.1598, 0.1731, 0.6035], ["Cl", "8f", 0.1778, 0.2818, 0.2048]], "relaxed_in": "r²SCAN+rVV10", "starting_structure": "a calculated one from the Materials Project"}, "ground_state": {"method": "r²SCAN+rVV10", "program": "dft", "energy_above_hull_meV_per_atom": 6, "magnetic_order": "none"}, "notes_on_the_results": {"notes": ["By Löwdin's projections, Cl1's p orbital along the axis of Vzz holds 1.64 electrons, and the two across it 1.92 each on average; Cl2's p orbital along the axis of Vzz holds 1.61 electrons, and the two across it 1.93 each on average; Cl3's p orbital along the axis of Vzz holds 1.59 electrons, and the two across it 1.94 each on average. These counts move charge from anions to cations, so they compare only between sites with like neighbours, and to about 0.03 electron. In our tests such counts followed large changes of a gradient, but not always those of about 10%.", "Where the asymmetry is near 1, Vzz's sign and axis say little."]}, "run_times": {"this_property": ["r²SCAN+rVV10 single point with electric field gradients (54 atoms, 54 k-points): 17 s on 16 vCPUs (AMD EPYC).", "r²SCAN+rVV10 single point (54 atoms, 54 k-points): 22 s on 16 vCPUs (AMD EPYC).", "Together these used 10 vCPU-minutes."]}}